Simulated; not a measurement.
{"title": "CHF₃ breaking its C–F bond, on bare zinc-blende ZnS(110)", "sort": "an etchant's dissociation", "process": "chemical etching, by neutral molecules or atoms in a vacuum, with no ions, light or solvent", "equation": "the surface + CHF₃(g) → CHF₂ (on 1 S) + F (on 1 Zn)", "notation": "A star marks an atom that is bound to the rest of the solid, a dot a dangling bond, and (g) one molecule or atom in the gas.", "surface": "bare zinc-blende ZnS(110).", "molecules": ["CHF₃, trifluoromethane"], "series": [{"series": "A molecule breaks one of its bonds on a bare surface (the surface: bare zinc-blende ZnS(110))", "what_changes": "the etchant", "here": "CHF₃"}, {"series": "A molecule breaks one of its bonds on a bare surface (the etchant: CHF₃)", "what_changes": "the surface and its site", "here": "bare zinc-blende ZnS(110)"}], "method": {"slab": "The slab was cut from the bulk crystal, with 5 atomic layers and a bare, relaxed back. The lowest 2 are held. For this record DFT relaxed all but the 24 held atoms of the slab's 60 (Zn₃₀S₃₀), in a periodic cell of 11.39 by 10.74 Å at 90° (1.22 nm²) that is 25 Å high.", "dft": "Plane-wave PAW DFT, with a cutoff of 570 eV (around which the plane waves fade out), a 2×2 mesh of k-points shifted from Γ by 0.5 and 0.5 of a step, Gaussian smearing of 0.01 eV and a dipole correction. Each gas is one molecule in a box, at the same cutoff. Structures were converged on r²SCAN+rVV10's own forces, to 0.03 eV/Å unless a doubt says otherwise, by our optimiser, in which a learned potential only chooses the next point. Each energy is then a single point with a search for lower electronic states, magnetic ones included. The values in HSE06-D3(BJ), rev-vdW-DF2, RPBE and ωB97M-V are such single points on r²SCAN+rVV10's structures, and not those methods' own minima or saddles. RPBE has no dispersion term, so can put a state that dispersion binds, as it does a large adsorbed molecule, far too high.", "search": "Paths were searched with the potential PET-MAD (PET-MAD-S 1.6, learned from r²SCAN without spin), with D3(BJ) added. From 4 choices of reacting atoms it relaxed 96 poses with the bonds half made, tried to climb from 18 of them to saddles, and drove the bonds from 10 other starts, and found 26 paths, repeats included. The choices were of these sorts: with only F drawn to Zn; with F drawn to Zn and C to S; with F drawn to Zn and C to Zn. 3 of the lowest paths were then tried in DFT. The record gives one that runs downhill from the gas if there is one, and otherwise the lowest, preferring those without side reactions. Each saddle has a negative curvature in DFT, and was followed down on both sides. A lower path, or another reaction altogether, may exist. Any barrier between the gas and the path's start wasn't searched for in DFT. Beside those counts, a second search from 40 new starts, with another learned potential, offered DFT no further path. The lowest product was sought from poses of the whole gas, and then by 433 relaxations in another learned potential, with the fragments set down at random sites or as in like cases' products. DFT relaxed 4 of the forms that those searches gave. The times that are listed leave out those searches' runs on the potentials.", "zero_point_terms": "They are harmonic, from the vibrations of 12 atoms at and around the reacting bonds, with all the others held.", "warnings": "The optimiser's points go through the program's interface for dynamics, which can warn of a trajectory's energy whenever the search jumps to an unrelated structure. A real change of electronic state at a given structure shows against its single point, and is then listed as a doubt."}, "known_errors": ["This sort of step hasn't been checked against measurements. Where 17 saddles from the same search were set against experiments, mostly for small molecules on silicon and metals, r²SCAN+rVV10's energy from the gas was off by 0.38 eV on average (70% of their mean size), and too low in 16.", "In a random 44 steps with a whole barrier, a harder search from another seed moved that by a mean 0.04 eV (3%), and lowered no highest saddle by over 0.05 eV, but in two it found only a barrier 0.3 or 0.5 eV (5 or 48%) higher. Of eight with a partial or stray path, it lowered one by 1.05 eV (75% of those barriers' mean). Of 11 with no barrier, it gave a saddle in one. ", "Energies are electronic ones, extrapolated to no smearing, with no zero-point, thermal or entropy terms and no spin–orbit coupling. They hold for this slab and coverage, and the slab's size wasn't varied for this case.", "The usual search tries only some starts, at nearby pairs of sites, so for a dissociation it can miss a much easier route, such as an attack from another side or by a farther atom."], "reacting_bonds": {"mechanism_searched": "One C–F bond parts. The halves were drawn towards open atoms of the surface, but are free to end anywhere, or to part further.", "site_and_mechanism": "with F drawn to Zn and C to S", "bonds_to_break": ["F63–C61"], "pairs_that_the_search_drew_together": ["Zn49–F63", "S56–C61"]}, "outcome": "One saddle was found on the path. The lowest product found with no other bond of the gas parted is another form of CHF₂ (on 1 S) + F (on 1 Zn).", "values": [{"quantity": "barrier", "definition": "The energy of the saddle less that of the path's start.", "eV": {"r²SCAN+rVV10": 1.6, "HSE06-D3(BJ)": 1.88, "rev-vdW-DF2": 1.56, "RPBE": 1.87, "ωB97M-V": 1.88}, "agreement": "The slab's 4 methods with dispersion span 0.32 eV, or 20% of r²SCAN+rVV10's value.", "zero_point_term_to_add_eV": {"r²SCAN+rVV10": -0.05}}, {"quantity": "saddle's energy from the gas", "definition": "The energy of the saddle less that of the reactants apart. It's negative where the saddle lies below the gas's level.", "eV": {"r²SCAN+rVV10": 1.25, "HSE06-D3(BJ)": 1.59, "rev-vdW-DF2": 1.32, "RPBE": 2.01, "ωB97M-V": 1.53}, "agreement": "The slab's 4 methods with dispersion agree on the sign, and span 0.34 eV, or 27% of r²SCAN+rVV10's value. RPBE, without dispersion, has the same sign as r²SCAN+rVV10.", "zero_point_term_to_add_eV": {"r²SCAN+rVV10": -0.03}}, {"quantity": "reverse barrier", "definition": "The energy of the saddle less that of the path's end.", "eV": {"r²SCAN+rVV10": 0.9, "HSE06-D3(BJ)": 1.1, "rev-vdW-DF2": 0.98, "RPBE": 1.08, "ωB97M-V": 1.11}, "agreement": "The slab's 4 methods with dispersion span 0.21 eV, or 23% of r²SCAN+rVV10's value.", "zero_point_term_to_add_eV": {"r²SCAN+rVV10": -0.01}}, {"quantity": "largest rise", "definition": "Each method's own largest rise from one state to a later one, between the reactants and the products, among the states that it calculated. In r²SCAN+rVV10 it's from the path's start to the saddle.", "eV": {"r²SCAN+rVV10": 1.6, "HSE06-D3(BJ)": 1.88, "rev-vdW-DF2": 1.56, "RPBE": 2.01, "ωB97M-V": 1.88}, "agreement": "The slab's 4 methods with dispersion span 0.32 eV, or 20% of r²SCAN+rVV10's value.", "zero_point_term_to_add_eV": {"r²SCAN+rVV10": -0.05}}, {"quantity": "adsorption energy", "definition": "The energy of the path's start less that of the reactants apart. It's negative where the gas binds, before it reacts. Only places near the reacting sites were searched.", "eV": {"r²SCAN+rVV10": -0.35, "HSE06-D3(BJ)": -0.29, "rev-vdW-DF2": -0.24, "RPBE": 0.14, "ωB97M-V": -0.35}, "agreement": "The slab's 4 methods with dispersion agree on the sign, and span 0.11 eV, or 31% of r²SCAN+rVV10's value. RPBE, without dispersion, has the opposite sign to r²SCAN+rVV10.", "zero_point_term_to_add_eV": {"r²SCAN+rVV10": 0.02}}, {"quantity": "reaction energy", "definition": "The energy of the path's end less that of the reactants apart. It's negative where the step releases energy. The product is the minimum in which this path ends, and may not be the lowest.", "eV": {"r²SCAN+rVV10": 0.34, "HSE06-D3(BJ)": 0.49, "rev-vdW-DF2": 0.34, "RPBE": 0.93, "ωB97M-V": 0.42}, "agreement": "The slab's 4 methods with dispersion agree on the sign, and span 0.15 eV, or 44% of r²SCAN+rVV10's value. RPBE, without dispersion, has the same sign as r²SCAN+rVV10.", "zero_point_term_to_add_eV": {"r²SCAN+rVV10": -0.02}}, {"quantity": "reaction energy to the lowest product found", "definition": "The energy of the same bond's splitting, to the lowest product of a separate search over sites and conformers, which a learned potential proposed and DFT relaxed. No path to that product was calculated. This case's series take this value. In it C61 is bonded to H62, F65, F64 and S56; F63 is bonded to Zn49.", "eV": {"r²SCAN+rVV10": 0.21, "HSE06-D3(BJ)": 0.35, "rev-vdW-DF2": 0.23, "RPBE": 0.8, "ωB97M-V": 0.25}, "agreement": "The slab's 4 methods with dispersion agree on the sign, and span 0.14 eV, or 67% of r²SCAN+rVV10's value. RPBE, without dispersion, has the same sign as r²SCAN+rVV10."}], "rate_constants": {"about": "log₁₀ of rates in s⁻¹ over one saddle at one site, by harmonic transition-state theory. Each takes its method's energies, and r²SCAN+rVV10's quantum vibrations of the atoms that the zero-point terms cover, with those under 50 cm⁻¹ raised to that. The spread is that of the methods with dispersion. It isn't the whole error, since tunnelling, other paths, anharmonic motion and the other atoms' entropy are left out. None is given where a barrier is too low for the theory, or from a molecule that the method binds by under 3kT. They haven't been checked against measurements, and aren't rates of growth or etching.", "tables": [{"of": "From the gas over the saddle. It's for a free site and an ideal gas at 1 Torr, and holds while adsorbed molecules mostly desorb again. None is given where they would mostly fill the site.", "rates": [{"celsius": 25, "log10_per_second": {"r²SCAN+rVV10": -19.7, "HSE06-D3(BJ)": -25.5, "rev-vdW-DF2": -20.9, "RPBE": -32.5, "ωB97M-V": -24.5}, "spread_in_decades": 5.8}, {"celsius": 250, "log10_per_second": {"r²SCAN+rVV10": -10.4, "HSE06-D3(BJ)": -13.7, "rev-vdW-DF2": -11.1, "RPBE": -17.7, "ωB97M-V": -13.1}, "spread_in_decades": 3.3}, {"celsius": 600, "log10_per_second": {"r²SCAN+rVV10": -5.2, "HSE06-D3(BJ)": -7.2, "rev-vdW-DF2": -5.7, "RPBE": -9.6, "ωB97M-V": -6.9}, "spread_in_decades": 2.0}]}, {"of": "From the path's start over the saddle. The molecule can desorb instead, so this doesn't rank gases by how readily they react.", "rates": [{"celsius": 25, "log10_per_second": {"r²SCAN+rVV10": -14.6, "HSE06-D3(BJ)": -19.4, "rev-vdW-DF2": -14.0, "RPBE": null, "ωB97M-V": -19.4}, "spread_in_decades": 5.4}, {"celsius": 250, "log10_per_second": {"r²SCAN+rVV10": -3.3, "HSE06-D3(BJ)": -6.0, "rev-vdW-DF2": -2.9, "RPBE": null, "ωB97M-V": -6.0}, "spread_in_decades": 3.1}, {"celsius": 600, "log10_per_second": {"r²SCAN+rVV10": 2.8, "HSE06-D3(BJ)": 1.2, "rev-vdW-DF2": 3.0, "RPBE": null, "ωB97M-V": 1.2}, "spread_in_decades": 1.8}]}, {"of": "Backwards from the path's end over the saddle.", "rates": [{"celsius": 25, "log10_per_second": {"r²SCAN+rVV10": -3.0, "HSE06-D3(BJ)": -6.3, "rev-vdW-DF2": -4.2, "RPBE": -5.9, "ωB97M-V": -6.5}, "spread_in_decades": 3.5}, {"celsius": 250, "log10_per_second": {"r²SCAN+rVV10": 3.6, "HSE06-D3(BJ)": 1.8, "rev-vdW-DF2": 2.9, "RPBE": 2.0, "ωB97M-V": 1.7}, "spread_in_decades": 1.9}, {"celsius": 600, "log10_per_second": {"r²SCAN+rVV10": 7.2, "HSE06-D3(BJ)": 6.0, "rev-vdW-DF2": 6.8, "RPBE": 6.2, "ωB97M-V": 6.0}, "spread_in_decades": 1.2}]}]}, "states": {"about": "All of these are r²SCAN+rVV10's, unless a key names another method. An atom's number is its place in the cell, and a bonded neighbour is any atom within about 1.3 times the sum of the covalent radii, which at a saddle can be a mere contact. Energies count from the surface before the step, with any arriving gas far away. An imaginary wavenumber is from DFT's curvature along a direction that the optimiser's model gave, so its size is a lower limit. Stiff vibrations are the harmonic ones above 1300 cm⁻¹, of the atoms around the reacting bonds alone. A slab's gap and edges are those of the whole thin slab at its k-points, surface states and underside included, so they aren't the material's own. Those points omit Γ, so they can overstate even the slab's gap, and serve only to compare states. Where a molecule has no bound empty level, its LUMO is a state of its box. The dipole is the whole cell's, and is positive where its positive end is on top.", "in_order": [{"state": "the surface before the step", "is": "a minimum", "bonded_neighbours_Å": {"Zn49": "S56 2.25, S60 2.25, S43 2.27", "S56": "Zn51 2.25, Zn49 2.25, Zn39 2.31"}, "bader_charges_e": {"Zn49": 0.93, "S56": -0.91}, "gap_eV": {"r²SCAN+rVV10": 3.61, "HSE06-D3(BJ)": 4.31}, "band_edges_from_the_vacuum_eV": {"r²SCAN+rVV10": {"highest_filled": -6.5, "lowest_empty": -2.9}, "HSE06-D3(BJ)": {"highest_filled": -6.94, "lowest_empty": -2.63}}, "dipole_e_Å": 0.0}, {"state": "the arriving gas", "is": "a molecule of CHF₃", "lengths_Å": {"F63–C61": 1.34}, "stiff_vibrations_per_cm": [1378, 1383, 3103], "bonded_neighbours_Å": {"C61": "H62 1.09, F64 1.34, F63 1.34, F65 1.34", "F63": "C61 1.34"}, "bader_charges_e": {"C61": 1.93, "F63": -0.67}, "homo_lumo_gap_eV": {"r²SCAN+rVV10": 9.86, "HSE06-D3(BJ)": 10.66}}, {"state": "the path's start", "is": "a minimum", "energy_eV": -0.35, "lengths_Å": {"F63–C61": 1.37, "Zn49–F63": 2.45, "S56–C61": 4.22}, "stiff_vibrations_per_cm": [1364, 1378, 3136], "bonded_neighbours_Å": {"Zn49": "S56 2.25, S60 2.25, S43 2.29", "S56": "Zn51 2.24, Zn49 2.25, Zn39 2.30", "C61": "H62 1.09, F64 1.33, F65 1.33, F63 1.37", "F63": "C61 1.37"}, "bader_charges_e": {"Zn49": 0.97, "S56": -0.9, "C61": 1.89, "F63": -0.69, "sum over the atoms from the gas": -0.03}, "gap_eV": {"r²SCAN+rVV10": 3.61, "HSE06-D3(BJ)": 4.32}, "dipole_e_Å": 0.06}, {"state": "the saddle", "is": "a saddle", "energy_eV": 1.25, "lengths_Å": {"F63–C61": 2.03, "Zn49–F63": 1.92, "S56–C61": 4.19}, "imaginary_wavenumber_per_cm": 448, "stiff_vibrations_per_cm": [1413, 3281], "bonded_neighbours_Å": {"Zn49": "F63 1.92, S60 2.27, S56 2.30, S43 2.45", "S56": "Zn51 2.23, Zn39 2.26, Zn49 2.30", "C61": "H62 1.07, F64 1.28, F65 1.29", "F63": "Zn49 1.92"}, "bader_charges_e": {"Zn49": 1.08, "S56": -0.91, "C61": 1.61, "F63": -0.71, "sum over the atoms from the gas": -0.23}, "gap_eV": {"r²SCAN+rVV10": 3.22, "HSE06-D3(BJ)": 4.01}, "dipole_e_Å": -0.07}, {"state": "the path's end", "is": "a minimum", "energy_eV": 0.34, "lengths_Å": {"F63–C61": 2.8, "Zn49–F63": 1.85, "S56–C61": 4.69}, "stiff_vibrations_per_cm": [1354, 1388, 2951], "bonded_neighbours_Å": {"Zn49": "F63 1.85, S60 2.31, S56 2.32, S43 2.42", "S56": "Zn51 2.22, Zn39 2.26, Zn49 2.32", "C61": "H62 1.10, F64 1.34, F65 1.35, S55 1.87", "F63": "Zn49 1.85"}, "bader_charges_e": {"Zn49": 1.11, "S56": -0.91, "C61": 1.18, "F63": -0.78, "sum over the atoms from the gas": -0.69}, "gap_eV": {"r²SCAN+rVV10": 3.48, "HSE06-D3(BJ)": 4.21}, "dipole_e_Å": -0.24, "other_bonds_since_the_reactants": "S55–C61 formed"}]}, "structures": {"about": "Positions in Å of the reacting groups and the atoms that hold them, with the vacuum along +z. The minima and saddles are r²SCAN+rVV10's. The slab is periodic in its plane, so two bonded atoms may be printed a cell apart.", "the path's start": "Zn39 5.69 8.08 11.90; S43 3.80 12.08 11.84; Zn49 3.79 10.40 13.39; Zn51 7.58 10.37 13.33; S55 5.69 14.71 13.84; S56 5.69 9.29 13.86; S60 1.89 9.28 13.86; C61 4.31 12.50 16.23; H62 4.29 13.56 16.00; F63 3.50 11.83 15.36; F64 3.87 12.25 17.46; F65 5.54 11.99 16.10", "the saddle": "Zn39 5.68 8.12 11.89; S43 3.81 12.02 11.95; Zn49 3.75 10.42 13.81; Zn51 7.55 10.33 13.33; S55 5.70 14.88 13.72; S56 5.70 9.21 13.87; S60 1.84 9.19 13.87; C61 4.89 13.13 15.11; H62 4.16 13.07 14.33; F63 3.73 11.48 15.41; F64 4.62 13.72 16.21; F65 5.97 12.42 15.15", "the path's end": "Zn39 5.66 8.17 11.94; S43 3.78 12.03 11.85; Zn49 3.76 10.62 13.81; Zn51 7.55 10.37 13.39; S55 5.71 14.87 13.60; S56 5.67 9.30 13.90; S60 1.90 9.26 13.88; C61 5.79 13.82 15.14; H62 4.84 13.27 15.28; F63 3.69 11.97 15.07; F64 6.11 14.62 16.17; F65 6.81 12.93 14.98"}, "run_times": ["search for the step's paths with the learned potential PET-MAD and D3(BJ) (65 atoms): 1,142 s on 16 vCPUs (AMD EPYC).", "starts for a second search with the learned potential PET-MAD and D3(BJ) (65 atoms): 132 s on 8 vCPUs (AMD EPYC).", "searches for saddles and their ends with a learned potential, and not DFT (65 atoms): 130 s on one shared H100.", "r²SCAN+rVV10 relaxation, with the learned potential PET-MAD choosing the steps, 8 runs (60 to 65 atoms): 87 to 431 s each on 16 vCPUs (AMD EPYC, AMD EPYC 9755, Intel Xeon, Intel Xeon 6975P-C, Intel Xeon Platinum 8488C).", "r²SCAN+rVV10 single point, with a search for lower electronic states, 11 runs (60 to 65 atoms): 88 to 193 s each on 16 vCPUs (AMD EPYC, AMD EPYC 9755, Intel Xeon, Intel Xeon 6975P-C).", "r²SCAN+rVV10 relaxation of a molecule in the DFT code, with the learned potential PET-MAD choosing the steps (5 atoms): 20 s on 8 vCPUs (AMD EPYC).", "r²SCAN+rVV10 single point of a molecule in the DFT code, with a search for lower electronic states (5 atoms): 22 s on 8 vCPUs (AMD EPYC).", "r²SCAN+rVV10 search for saddles and their ends in the DFT code, with the learned potential PET-MAD choosing the steps (65 atoms): 1,944 s on 16 vCPUs (Intel Xeon).", "rev-vdW-DF2 single point, with a search for lower electronic states, 2 runs (60 to 65 atoms): 134 to 163 s each on 16 vCPUs (AMD EPYC 9755, Intel Xeon).", "RPBE single point, with a search for lower electronic states, 2 runs (60 to 65 atoms): 89 to 98 s each on 16 vCPUs (AMD EPYC 9755, Intel Xeon).", "HSE06-D3(BJ) single point, with a search for lower electronic states (65 atoms): 33 s on one H100.", "ωB97M-V single point, with a search for lower electronic states (65 atoms): 55 s on one H100.", "rev-vdW-DF2 single point of a molecule in the DFT code, with a search for lower electronic states (5 atoms): 11 s on 8 vCPUs (AMD EPYC).", "RPBE single point of a molecule in the DFT code, with a search for lower electronic states (5 atoms): 7 s on 8 vCPUs (AMD EPYC).", "HSE06-D3(BJ) single point of a molecule in the DFT code, with a search for lower electronic states (5 atoms): 18 s on 8 vCPUs (AMD EPYC).", "ωB97M-V single point of a molecule in the DFT code, with a search for lower electronic states (5 atoms): 46 s on 8 vCPUs (AMD EPYC).", "HSE06-D3(BJ) single point, with a search for lower electronic states (60 atoms): 471 s on 16 vCPUs (AMD EPYC).", "ωB97M-V single point, with a search for lower electronic states (60 atoms): 3,106 s on 16 vCPUs (Intel Xeon).", "rev-vdW-DF2 single points on 3 structures in the DFT code, with a search for lower electronic states (65 atoms): 171 s on 16 vCPUs (AMD EPYC).", "RPBE single points on 3 structures in the DFT code, with a search for lower electronic states (65 atoms): 166 s on 16 vCPUs (AMD EPYC).", "HSE06-D3(BJ) single points on 3 structures in the DFT code, with a search for lower electronic states (65 atoms): 1,320 s on 16 vCPUs (AMD EPYC).", "ωB97M-V single points on 3 structures in the DFT code, with a search for lower electronic states (65 atoms): 18,590 s on 16 vCPUs (Intel Xeon).", "r²SCAN+rVV10 force constants by finite differences in the DFT code, 4 runs (60 to 65 atoms): 772 to 1,805 s each on 16 vCPUs (AMD EPYC 9755, Intel Xeon 6975P-C).", "r²SCAN+rVV10 force constants by finite differences in the DFT code (5 atoms): 59 s on 8 vCPUs (AMD EPYC)."]}